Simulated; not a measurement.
{"formula": "TaNb3Ga2C2", "space_group": "P3m1", "property": "relaxed structure and formation energy", "method": {"name": "r²SCAN", "program": "dft", "known_error": "On alloys and other crystals with few anions or none in our tests, it missed measured formation enthalpies by 0.05 eV per atom and volumes by 1.5% on average. Its competing phases and elements may have used any of our builds. Put on one zero, their energies agreed within 0.13 meV per atom in nine of ten, but about one magnetic run in fifty ended in another state."}, "notes": ["A learned potential took the relaxation's first steps, and DFT finished it. No distortion of lower symmetry was looked for, except any that an order of spins or orbitals brings, so the crystal may be unstable against one.", "The values with spin–orbit coupling rest on a further run, with no atom moved. All the others leave it out.", "The hull is built from a list of measured and predicted phases of these elements, in the same method. Most of those were relaxed by a learned potential and then loosely by DFT, which in a few left the potential's cell as it was.", "In our tests the cohesive energies of 22 transition metals missed by 0.4 eV per atom on average, and a compound carries its elements' errors in proportion.", "The states at the Fermi level are averaged over about 0.1 eV.", "A label such as Nb1 counts that element's sites, in the structure's order.", "The formation energy is relative to bcc Ta, bcc Nb, α-Ga and graphite.", "Our list of phases has no other structure of this formula, so none was compared."], "structure": {"cell": {"a": 3.13, "c": 13.559}, "sites": [["Ta", "1a", 0, 0, 0], ["Nb", "1a", 0, 0, 0.3186], ["Nb", "1b", "1/3", "2/3", 0.4993], ["Nb", "1b", "1/3", "2/3", 0.8197], ["Ga", "1a", 0, 0, 0.6595], ["Ga", "1b", "1/3", "2/3", 0.1592], ["C", "1c", "2/3", "1/3", 0.409], ["C", "1c", "2/3", "1/3", 0.9111]], "relaxed_in": "r²SCAN", "before_relaxation": {"source": "a calculated one, made by putting other elements into a structure from the Materials Project or the Crystallography Open Database and relaxing it with the learned potential PET-OMat", "space_group": "P3m1", "cell": {"a": 3.167, "c": 13.548}, "sites": [["Ta", "1a", 0, 0, 0], ["Nb", "1a", 0, 0, 0.3203], ["Nb", "1b", "1/3", "2/3", 0.4999], ["Nb", "1b", "1/3", "2/3", 0.8217], ["Ga", "1a", 0, 0, 0.661], ["Ga", "1b", "1/3", "2/3", 0.1602], ["C", "1c", "2/3", "1/3", 0.4101], ["C", "1c", "2/3", "1/3", 0.9133]]}}, "values": {"formation_energy_eV_per_atom": -0.6, "energy_above_hull_meV_per_atom": 6, "cohesive_energy_eV_per_atom": 6.62, "band_gap_eV": 0.0, "states_at_fermi_level_per_eV_per_atom": 0.41, "unenhanced_sommerfeld_coefficient_mJ_per_K2_per_mol_of_atoms": 0.98, "density_g_per_cm3": 8.99, "volume_Å3_per_atom": 14.38, "magnetic_order": "none", "formation_energy_with_spin_orbit_eV_per_atom": -0.6, "band_gap_with_spin_orbit_eV": 0.0, "states_at_fermi_level_with_spin_orbit_per_eV_per_atom": 0.42, "dimensions_of_bonding": 3, "is_polar": true, "nearest_neighbours_Å": {"Ta–C": 2.17, "Nb–C": 2.18, "Nb–Ga": 2.82, "Ta–Ga": 2.82}, "neighbours": {"Ta": "3 C at 2.17 Å, 3 Ga at 2.82 Å, 3 Nb at 3.04 Å and 6 Ta at 3.13 Å", "Nb1 and Nb2": "3 C at 2.18 Å, 3 Ga at 2.82 to 2.83 Å and 9 Nb at 3.04 to 3.13 Å", "Nb3": "3 C at 2.19 Å, 3 Ga at 2.83 Å, 3 Ta at 3.04 Å and 6 Nb at 3.13 Å", "Ga1": "6 Nb at 2.83 Å and 6 Ga at 3.13 Å [anticuboctahedron]", "Ga2": "3 Ta at 2.82 Å, 3 Nb at 2.82 Å and 6 Ga at 3.13 Å [anticuboctahedron]", "C1": "6 Nb at 2.18 Å [CNb₆ octahedron]", "C2": "3 Ta at 2.17 Å and 3 Nb at 2.19 Å [CTa₃Nb₃ octahedron]"}, "lowest_mixture_of_other_formulas": [{"formula": "TaNb2GaC2", "space_group": "P6_3/mmc", "share_of_atoms": 0.704, "formation_energy_eV_per_atom": -0.666, "structure_is_from": "our own calculations"}, {"formula": "Nb10Ga6C", "space_group": "P-31m", "share_of_atoms": 0.198, "formation_energy_eV_per_atom": -0.494, "structure_is_by_analogy": true}, {"formula": "Nb5Ga13", "space_group": "Cmmm", "share_of_atoms": 0.087, "formation_energy_eV_per_atom": -0.363, "structure_is_from": "the Materials Project"}, {"formula": "Ta2C", "space_group": "P-3m1", "share_of_atoms": 0.012, "formation_energy_eV_per_atom": -0.698, "structure_is_from": "the Materials Project"}], "energy_above_that_mixture_meV_per_atom": 6}, "notes_on_the_results": {"notes": ["Through its 3 C, Ta shares edges with 3 Nb, and corners with 6 Ta (Ta–C–Ta 92°) and 3 Nb. Through their 3 C, Nb1 and Nb2 each share edges with 3 Nb, and corners with 9 Nb (Nb–C–Nb 92 to 180°). Through its 3 C, Nb3 shares edges with 3 Ta, and corners with 3 Ta and 6 Nb (Nb–C–Nb 91°). That count leaves out Ga.", "The relaxed crystal is itself among the listed phases, one from OQMD.", "No lower state came from starting with parallel spins."]}, "run_times": {"relaxation_and_ground_state": ["The learned potential PET-MAD, first guess at the structure, which DFT may not use (8 atoms): 10 s on 4 vCPUs (AMD EPYC).", "r²SCAN single point, 5 runs (8 atoms): from 8 s (288 k-points, light settings) to 22 s (972 k-points) on 4 vCPUs (AMD EPYC), summing to 73 s.", "r²SCAN relaxation (8 atoms, 432 k-points, 4 steps): 9 s on 16 vCPUs (AMD EPYC).", "r²SCAN single point with band energies (8 atoms, 441 k-points, bands at 192 k-points): 32 s on 4 vCPUs (AMD EPYC).", "r²SCAN single point with density of states (8 atoms, 225 k-points, 1,800-point k-mesh for the density of states): 23 s on 4 vCPUs (AMD EPYC).", "r²SCAN+SOC single point with density of states (8 atoms, 225 k-points, 1,800-point k-mesh for the density of states): 20 s on 16 vCPUs (AMD EPYC).", "Together these used 17 vCPU-minutes."]}}